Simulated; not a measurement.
{"formula": "KPb", "space_group": "I4_1/acd", "property": "effective masses", "method": {"name": "r²SCAN without spin–orbit coupling or phonons, as the bare bands' conductivity masses, averaged over each edge's carriers at 300 K", "program": "The DFT code and BoltzTraP2 26.3.1", "known_error": "In our tests against HSE06 with spin–orbit coupling, r²SCAN's mean masses were 8% off for the electrons of 12 semiconductors and 13% off for the holes of nine, which were mostly too light."}, "notes": ["A carrier's mass is the harmonic mean over directions.", "The distance to the next band is the least at one k-point, among the states within 0.1 eV of the edge.", "A density-of-states mass gives the effective density of states at 300 K, and can lie under the conductivity mass where a band isn't parabolic.", "Coordinates of k are in the reciprocal axes of the conventional cell."], "caution": "The crystal's structure or ground state is in some doubt; see the notes after the results.", "values": {"electron_mass_mₑ": 0.35, "electron_masses_by_direction_mₑ": {"in the ab plane": 0.33, "along c": 0.4}, "electron_density_of_states_mass_mₑ": 0.83, "effective_density_of_conduction_states_at_300_K_per_cm3": 1.9e+19, "conduction_bottom_at": "near k = (0.47, 0.47, 0)", "distance_to_the_next_conduction_band_eV": 0.0, "hole_mass_mₑ": 0.44, "hole_masses_by_direction_mₑ": {"in the ab plane": 0.44, "along c": 0.43}, "hole_density_of_states_mass_mₑ": 0.37, "effective_density_of_valence_states_at_300_K_per_cm3": 5.6e+18, "valence_top_at": "Γ", "distance_to_the_next_valence_band_eV": 0.25}, "structure": {"origin_choice": 2, "cell": {"a": 11.614, "c": 19.024}, "sites": [["K", "16e", 0.1315, 0, 0.25], ["K", "16f", 0.1234, 0.3734, 0.125], ["Pb", "32g", 0.063, 0.1317, 0.4332]], "relaxed_in": "r²SCAN", "starting_structure": "a measured one from the Crystallography Open Database"}, "ground_state": {"method": "r²SCAN", "program": "dft", "energy_above_hull_meV_per_atom": 0, "magnetic_order": "none"}, "notes_on_the_results": {"notes": ["The remaining notes are on the crystal's structure and ground state.", "Spin–orbit coupling narrows the gap in r²SCAN little, if at all. In our tests on such compounds of Pb, Bi or Po, that gap was typically 20 to 30% narrower than HSE06's, which may itself be too wide."]}, "run_times": {"this_property": ["r²SCAN single point with band energies, 6 runs (32 atoms, 16 k-points): from 15 s (bands at 12 k-points) to 2.9 min (bands at 245 k-points) on 16 vCPUs (AMD EPYC), summing to 12 min.", "r²SCAN single point with band energies (32 atoms, 16 k-points, bands at 1 k-point): 22 s on 4 vCPUs (AMD EPYC).", "BoltzTraP2, band interpolation and Boltzmann transport (32 atoms, 10 bands, 559 irreducible k-points): 8 s on 4 vCPUs (AMD EPYC).", "Together these used 3.3 vCPU-hours."]}}